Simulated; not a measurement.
{"formula": "Cr(SeO3)2", "space_group": "P2_1/c", "property": "effective masses", "method": {"name": "r²SCAN+U without spin–orbit coupling or phonons, as the bare bands' conductivity masses, averaged over each edge's carriers at 300 K", "program": "The DFT code and BoltzTraP2 26.3.1"}, "notes": ["A carrier's mass is the harmonic mean over directions.", "The distance to the next band is the least at one k-point, among the states within 0.1 eV of the edge.", "A density-of-states mass is that of one band with both spins which would hold as many carriers.", "The moments are held in their order, which a real crystal may have lost at 300 K. Another order, even of nearly the same energy, can halve or double a heavy mass.", "These masses can depend strongly on the U, and with the same U two codes differed by a quarter in one of our tests. Real carriers in such a crystal may hop as small polarons, which are left out.", "Coordinates of k are in the reciprocal axes of the conventional cell.", "The remaining notes are on the crystal's structure and ground state.", "r²SCAN+U can choose the wrong magnetic order, or give one to a crystal that really has none."], "caution": "Some of these results are doubtful; see the notes after them.", "values": {"electron_mass_mₑ": 2.9, "electron_masses_by_direction_mₑ": {"at 24° from [101]": 1.8, "along b": 2.2, "at 11° from [10−1]": 22}, "electron_density_of_states_mass_mₑ": 2.5, "effective_density_of_conduction_states_at_300_K_per_cm3": 1e+20, "conduction_bottom_at": "zone-boundary point k = (0.5, 0, 0)", "distance_to_the_next_conduction_band_of_its_spin_eV": 0.09, "distance_to_the_conduction_bottom_of_the_other_spin_eV": 1.78, "hole_mass_mₑ": 4.3, "hole_masses_by_direction_mₑ": {"at 6° from the normal to the ab plane": 2.8, "along b": 5.8, "at 6° from a": 5.9}, "hole_density_of_states_mass_mₑ": 5.1, "effective_density_of_valence_states_at_300_K_per_cm3": 2.9e+20, "valence_top_at": "near k = (0.21, 0, −0.21)", "distance_to_the_next_valence_band_of_its_spin_eV": 0.0, "distance_to_the_valence_top_of_the_other_spin_eV": 0.58}, "structure": {"cell": {"a": 5.13, "b": 6.894, "c": 8.921, "beta": 124.87}, "sites": [["Cr", "2a", 0, 0, 0], ["Se", "4e", 0.3106, 0.1722, 0.8003], ["O", "4e", 0.1909, 0.0906, 0.2414], ["O", "4e", 0.2882, 0.7107, 0.5907], ["O", "4e", 0.2967, 0.1623, 0.9867]], "relaxed_in": "r²SCAN+U (U = 1 eV on Cr)", "starting_structure": "a guess, made by putting other elements into another crystal's structure, and relaxing or resizing it with learned potentials"}, "ground_state": {"method": "r²SCAN+U", "program": "dft", "energy_above_hull_meV_per_atom": 0, "magnetic_order": "ferromagnetic"}, "notes_on_the_results": {"notes": ["HSE06 puts the valence top near k = (0, 0.33, 0), so the holes' masses may differ from these.", "The gap of these bands, 0.59 eV, is well under HSE06's, 1.93, but HSE06 can overstate the gaps of such compounds, so either may be the nearer.", "The real crystal may be a metal, without these band edges.", "The remaining notes are on the crystal's structure and ground state.", "In our tests on oxides of tetravalent or pentavalent Cr, so narrow a gap in r²SCAN with a U was typically a quarter of HSE06's. So it may be several times too narrow, though the only one that we could set against measurement was too wide."], "on_the_method": {"known_error": "We have no test on magnets or on bands as narrow as its holes', whose masses depend strongly on the functional and the U, and whose real carriers often hop as small polarons."}}, "run_times": {"this_property": ["r²SCAN+U single point with band energies, 7 runs (18 atoms, 160 k-points, spin-polarised): from 19 s (bands at 2 k-points) to 50 s (bands at 320 k-points) on 16 vCPUs (AMD EPYC), summing to 4.0 min.", "BoltzTraP2, band interpolation and Boltzmann transport (18 atoms, 6 bands, 612 irreducible k-points): 38 s on 4 vCPUs (AMD EPYC).", "Together these used 67 vCPU-minutes."]}}